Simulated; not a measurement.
{"step": "Ni(CH2CHCH2)(Cp)* → Ni(Cp)* + CH2CHCH2*", "covered_by": "Al*, 12 in the cell, or 12.8 a nm²", "abbreviations": {"Cp": "cyclopentadienyl, C5H5"}, "face": "NiAl(110)", "about": "Part of a network of reactions for the thermal atomic layer deposition of NiAl on itself. The slab was cut from the crystal at rev-vdW-DF2's lattice (a = 2.881 Å), and is 6.2 Å thick, with its lowest 50% of atoms held and Al and Ni outermost. In rev-vdW-DF2 it had the lowest surface energy of 8 endings of 5 low-index faces that aren't polar, each in its smallest cell, at chemical potentials midway between those of the film's equilibria with its two neighbouring solids. In rev-vdW-DF2's tests of this slab with Cl, CO and an adatom, a finer k-mesh than the energies' moved an energy of adsorption by up to 0.02 eV (1.2%), a wider cell (where the site was the same) by 0.01 eV (1.1%), and more held layers by 0.04 eV (2.9%), where the percentages are of those energies' mean size.", "method": "Plane-wave PAW DFT in our DFT code. rev-vdW-DF2 made the structures and vibrations, from starts that learned potentials proposed, and r²SCAN+rVV10, optB88-vdW and RPBE are single points on those structures. optB88-vdW is close kin to rev-vdW-DF2, so their agreement shows little. RPBE has no dispersion, so it binds large fragments too weakly, to the slab and to each other. A star marks what is adsorbed. Energies are electronic, with no zero-point energy unless they say so. PET-MAD ran with D3 dispersion. The slab is Al32Ni32, with its lowest 32 atoms held, in a cell of 0.94 nm² by 27.5 Å, with a dipole correction. Its k-mesh is 2×2 shifted for structures and 3×3 for energies, which are extrapolated from a Gaussian smearing of 0.2 eV. Each energy had a search for lower electronic states. rev-vdW-DF2's also tested for a magnet, and the other methods have spin only where it found one. In a bond or a structure the slab's atoms are marked (s) and the layer's (l), and z is from the slab's highest atom under the layer alone. Atoms count as bonded within 1.22 times the sum of their covalent radii plus 0.1 Å, and hollows of different stacking aren't told apart. Wavenumbers are with the slab held still, so by the reduced mass the stretch of a bond to one of its atoms is too low, by up to about half where that atom is much the lighter. The layer is held still too, so the stretch of a heavy atom's bond to one of its light atoms can be several times too low. The layer serves as the surface. Its atoms stay near their places in the lowest arrangement found in which all touch the slab, and none of the slab's moves by over about 1.8 Å. Each energy is taken against that layer alone. Whatever the equation names is added to the whole layer. Whether such a layer would form, or last at a process's temperature, isn't tested here. Each reactant and product is at its lowest found, in a cell of its own with the whole layer.", "the_layer_alone_in_rev-vdW-DF2": {"copies_by_their_bonds": {"Al to 2 Al and 2 Ni": 8, "Al to 2 Al": 4}, "contacts_of_bonding_length_between_copies": {"Al–Al": 24}}, "search": "The learned potential PET-MAD began 64 scans, and refined the lowest. Another search began from a low pose of Ni(CH2CHCH2)(Cp)* that DFT had relaxed. DFT tried only the lowest few paths, and a lower one may exist. Moves between sites are taken to be faster than the step.", "known_errors": ["Against 15 barriers of small molecules on Ru, Rh, Ir and NiAl, derived from measurements (three are those of functionals that match molecular beams, one of them RPBE), the mean absolute error was 0.41 eV (46% of the mean size) in rev-vdW-DF2, 0.50 (55%) in r²SCAN+rVV10, 0.35 (39%) in optB88-vdW and 0.16 (18%) in RPBE. On average rev-vdW-DF2 put the 7 from the gas 0.56 eV (77%) too low, the 5 splittings on the surface 0.29 eV (31%) too low and the 3 recombinations 0.28 eV (22%) too high. In rev-vdW-DF2, 29 differences between them of over 0.2 eV (0.87 on average) were 58% off, and 86% had the right sign. So rev-vdW-DF2 missed our pass mark (0.2 eV and 25%, with differences under 50% off and 85% right in sign). RPBE met it. Trends between faces are barely tested. No measured case had a halogen, a precursor or a large ligand, or was on Mo or a silicide.", "In all 26 whole reactions that were checked against tabulated enthalpies (of metal halides, carbonyls and RuO₄), all four methods put the way from the gaseous precursor to the film too far uphill, by a mean 1.6 to 1.9 eV a molecule (47% to 57% of the mean size). Their spread doesn't show this error, and how it's shared among the steps is unknown.", "That check is of clean faces. Among spectators only two values were checked, water's binding among O on Ru and CO's barrier to burning among O on Rh (with 0.44 of a layer, against the measured 0.5), and the mean absolute error was 0.18 eV (20% of the mean size) in rev-vdW-DF2, 0.33 (37%) in r²SCAN+rVV10, 0.18 (21%) in optB88-vdW and 0.27 (30%) in RPBE. These are too few for a pass.", "A lower arrangement may exist. A fragment that is no step's reactant has seldom had such a start.", "Of 161 random states and tops on covered faces, a search twice as long from another seed found one lower by over 0.1 eV for 29 (18%), by 1.12 eV at most, and only a higher one for 25. It found one for 1 of the 2 that had none.", "In 14 random cases with no spin in the narrower cells, VASP's r²SCAN+rVV10 gave the saddles' heights over their two ends within 0.008 eV of this program's on average (1.0% of their mean size), and 0.04 eV at worst."], "outcome": "The top is a saddle that was converged on DFT's forces, with a negative curvature along its mode. DFT relaxations from its two sides gave the structures before and after it. Those could stop at 0.05 eV/Å, so either may be a shelf and no true minimum.", "top_above_the_reactants_eV": {"covered": {"rev-vdW-DF2": 0.29, "r²SCAN+rVV10": 0.32, "optB88-vdW": 0.23, "RPBE": 0.17, "range": "0.15 eV, 59% of their mean size (0.09 eV without RPBE)"}}, "top_above_the_free_molecule_eV": {"covered": {"rev-vdW-DF2": -1.66, "r²SCAN+rVV10": -1.63, "optB88-vdW": -1.87, "RPBE": -0.44, "range": "1.43 eV, 102% of their mean size (0.24 eV without RPBE)", "signs": "agree"}}, "rates": {"about": "By transition-state theory, at kT/h over the highest in free energy of the top and the two sides, with no tunnelling, diffusion or count of equivalent paths. Where two fragments meet, a constant is per site, and is to be multiplied by both coverages. The adsorbate's atoms vibrate harmonically on a rigid slab, with imaginary modes and those under 50 cm⁻¹ raised to that, which understates the entropy of what is loosely bound. They leave out the layer's own vibrations and the entropy of its arrangements. The products apart have no energy here, so no rise to them is counted.", "°C": [200, 300, 400], "forward": {"rev-vdW-DF2_zero_point_change_to_the_top_eV": -0.03, "rev-vdW-DF2_prefactor_over_the_top_at_300_°C_per_s": "1.7e+13", "log10_rate_constant_per_s": {"rev-vdW-DF2": [10.4, 10.9, 11.3], "r²SCAN+rVV10": [10.0, 10.6, 11.1], "optB88-vdW": [11.0, 11.4, 11.7], "RPBE": [11.6, 12.0, 12.2], "range": [1.6, 1.4, 1.1], "range_without_RPBE": [1.0, 0.8, 0.6]}}, "from_the_gas": {"about": "Of an ideal gas that is trapped at every collision, and then either leaves or takes this step, on 15 sites a nm².", "collisions_per_site_and_s_at_10_Pa": [6300.0, 5700.0, 5300.0], "log10_chance_per_collision": {"rev-vdW-DF2": [0.0, 0.0, 0.0], "r²SCAN+rVV10": [0.0, 0.0, 0.0], "optB88-vdW": [0.0, 0.0, 0.0], "RPBE": [-0.2, -0.6, -1.0], "range": [0.2, 0.6, 1.0], "range_without_RPBE": [0.0, 0.0, 0.0]}}}, "in_rev-vdW-DF2": {"apart": {"Ni(CH2CHCH2)(Cp)*": "Ni to 4 Al; C to 1 Al (×3)", "Ni(Cp)*": "Ni to 4 Al"}, "along_the_path": {"before": {"eV_against_the_top_on_the_structures_mesh": -0.31, "parting_Ni1–C2_Å": 2.1, "bonded": "Ni to 4 Al; C to 1 Al (×3)"}, "top": {"eV_against_the_top_on_the_structures_mesh": 0.0, "parting_Ni1–C2_Å": 3.08, "bonded": "Ni to 4 Al; C to 1 Al (×3)"}, "after": {"eV_against_the_top_on_the_structures_mesh": -1.14, "parting_Ni1–C2_Å": 5.98, "bonded": "Ni to 4 Al; C to 1 Al (×2)"}}, "at_the_top": {"bonds_to_the_slab_Å": {"Ni1–Al(l)": [2.33, 2.37, 2.38, 2.4], "C7–Al(l)": [2.06], "C16–Al(l)": [2.21], "C18–Al(l)": [2.42]}, "own_bonds_Å": {"C2–C5": 1.34, "C5–C7": 1.5, "Ni1–C10": 2.09, "C10–C12": 1.43, "C12–C14": 1.4, "C14–C16": 1.43, "C10–C18": 1.43, "C16–C18": 1.45}, "bader_charge_e": -3.0, "bader_charges_e": {"Ni1": -1.66, "C2": -0.09, "C5": -0.03, "C7": -0.62, "C10": -0.16, "C12": -0.05, "C14": -0.06, "C16": -0.37, "C18": -0.21}, "work_function_eV": {"the_layer_alone": 4.4, "with_it": 4.06}, "wavenumbers_cm-1": "25i 51 60 76 92 111 115 133 139 175 182 190 232 286 342 469 531 574 593 674 696 734 747 801 817 822 871 888 908 968 978 990 996 1035 1051 1091 1101 1151 1234 1282 1318 1328 1354 1390 1400 1419 1609 2866 2896 2987 3021 3084 3093 3108 3118 3131 3136"}}, "notes": ["Ni(CH2CHCH2)(Cp)* is bound differently on the clean face (no bond to the slab), so the two faces' values are of unlike states.", "On the clean face, the reactants are still whole on both sides of the saddle, so it only changes how they're bound.", "The two faces' tops are bound in unlike ways, so their difference includes a change of path."], "notes_on_the_results": {"doubts": ["Ni(CH2CHCH2)(Cp)* moves an atom of the slab or the layer by 0.85 Å, so it doesn't simply lie on the face as that was cut.", "The top moves an atom of the slab or the layer by 0.8 Å, so it doesn't simply lie on the face as that was cut."]}, "run_times": ["a search for a fragment's layers with the learned potential PET-MAD (84 atoms): 852 s on 16 vCPUs (AMD EPYC).", "anneals by molecular dynamics, and relaxations with a learned potential, and not DFT (76 atoms): 113 s on one shared H100.", "relaxations with a learned potential, and not DFT (76 atoms): 1 s on one shared H100.", "rev-vdW-DF2 relaxation of a slab in our DFT code, 5 runs (76 atoms): 21 to 73 s each on 16 vCPUs (AMD EPYC, AMD EPYC 9755).", "rev-vdW-DF2 single point on a slab in our DFT code, with a search for lower electronic states, 4 runs (76 to 95 atoms): 25 to 753 s each on 16 vCPUs (AMD EPYC, AMD EPYC 9755, Intel Xeon).", "a search for a fragment's poses with the learned potential PET-MAD (95 atoms): 1,262 s on 16 vCPUs (AMD EPYC).", "a search for a step's saddles with the learned potential PET-MAD, 2 runs (95 atoms): 1,170 to 4,887 s each on 16 vCPUs (AMD EPYC, Intel Xeon).", "rev-vdW-DF2 search for a saddle and its ends in our DFT code, with the learned potential PET-MAD choosing the steps, 2 runs (95 atoms): 4,200 to 9,371 s each on 16 vCPUs (AMD EPYC, AMD EPYC 9755).", "r²SCAN+rVV10 single point on a slab in our DFT code, with a search for lower electronic states, 2 runs (76 to 95 atoms): 127 to 216 s each on 16 vCPUs (AMD EPYC 9755, Intel Xeon).", "optB88-vdW single point on a slab in our DFT code, with a search for lower electronic states, 2 runs (76 to 95 atoms): 31 to 74 s each on 16 vCPUs (AMD EPYC, AMD EPYC 9755).", "RPBE single point on a slab in our DFT code, with a search for lower electronic states, 2 runs (76 to 95 atoms): 27 to 60 s each on 16 vCPUs (AMD EPYC, AMD EPYC 9755).", "rev-vdW-DF2 force constants of an adsorbate by finite differences in our DFT code, 4 runs (95 atoms): 664 to 767 s each on 16 vCPUs (AMD EPYC 9755)."]}